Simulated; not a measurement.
{"formula": "V2MnIr2CuGa2", "space_group": "P-4m2", "property": "magnetic ground state among collinear orders", "method": {"name": "r²SCAN", "program": "dft", "known_error": "On metals of V to Ni other than oxides and halides in our tests, it told rightly whether a magnet has a net moment or is an antiferromagnet in 82 of 96, made strong magnets' net moments 14% too large on average, and gave moments to 13 of 22 that have no magnetic order. Its competing phases and elements may have used any of our builds. Put on one zero, their energies agreed within 0.13 meV per atom in nine of ten, but about one magnetic run in fifty ended in another state."}, "notes": ["The moments are spins alone, and a site's is that within a sphere whose radius is about 0.4 of its atom's shortest bond.", "A label such as Ir2 counts that element's sites, in the structure's order.", "The values with spin–orbit coupling rest on a further run, with no atom moved and the spins started along c. All the others leave it out.", "Plain r²SCAN's moments in the antiferromagnetic metals that we tested were about right where the measured ones are large, but 1 to 2 μB too high where those are about 2 μB or less. Plain r²SCAN also gives moments, small or large, to many metals that have no magnetic order."], "caution": "Some of these results are doubtful; see the notes after them.", "values": {"magnetic_order": "antiferromagnetic", "kind_of_order_is_decided_in_this_method": true, "net_moment_μB_per_formula_unit": 0.0, "site_moments_μB": {"Mn": [3.37, -3.37], "Ir2": [0.1, -0.1]}, "with_spin_orbit": {"sizes_of_spin_moments_μB": {"Mn": 3.36}}, "without_it_on_the_same_k_points": {"sizes_of_spin_moments_μB": {"Mn": 3.37}}, "list_of_orders": [{"order": "the ground state's order (spins opposed in all of the Mn–Mn pairs at 4.21 Å and none at 6.09 Å)", "energy_meV_per_magnetic_atom": -126}, {"order": "spins opposed in none of the Mn–Mn pairs at 4.21 Å and all at 6.09 Å", "energy_meV_per_magnetic_atom": -69}, {"order": "spins opposed in all of the Mn–Mn pairs at 4.21 Å and all at 6.09 Å", "energy_meV_per_magnetic_atom": -54}, {"order": "spins opposed in half of the Mn–Mn pairs at 4.21 Å and none at 6.09 Å", "energy_meV_per_magnetic_atom": -44}, {"order": "parallel spins on Mn with V opposed", "energy_meV_per_magnetic_atom": 0}]}, "structure": {"cell": {"a": 4.251, "c": 5.963}, "sites": [["V", "2g", 0, 0.5, 0.2464], ["Mn", "1a", 0, 0, 0], ["Ir", "1b", 0.5, 0.5, 0], ["Ir", "1d", 0, 0, 0.5], ["Cu", "1c", 0.5, 0.5, 0.5], ["Ga", "2g", 0, 0.5, 0.7437]], "relaxed_in": "r²SCAN", "starting_structure": "a calculated one from the Open Quantum Materials Database"}, "ground_state": {"method": "r²SCAN", "program": "dft", "energy_above_hull_meV_per_atom": 74}, "notes_on_the_results": {"notes": ["By their coarse meshes of k-points, the list's energies can be several meV off.", "Spins are opposed in all of the Mn–Mn pairs at 4.25 Å and in none at 5.96 Å. The spins form alternating (110) layers, 3.0 Å apart.", "This is the lowest state found from seven collinear starts. The list's distances and energies, per Mn, are from rougher runs with fewer k-points, on the structure relaxed from parallel spins. With the two compared states relaxed and with the full k-points, this state lies 141 meV per Mn below the state whose large Mn spins are parallel. The list leaves out further states, from −6.4 up."]}}